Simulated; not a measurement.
{"formula": "Hf2Ta4Ge3C3", "space_group": "C2/c", "property": "plasma frequency and Fermi velocity", "method": {"name": "r²SCAN", "program": "The DFT code and BoltzTraP2 26.3.1", "known_error": "In our tests on 28 metals, its plasma frequencies missed the measured ones by 13% in the median and were mostly too high, most of all in the magnets Fe and FeSn, at 1.7 and 2.6 times the measured."}, "notes": ["BoltzTraP2 interpolated the bands from 1248 irreducible k-points. The sums over the Fermi surface are at 300 K, without spin–orbit coupling. The plasma frequency is Drude's, unscreened. All electrons are taken to have one mean free path λ, which isn't calculated. Correlations that make electrons heavier are left out."], "values": {"plasma_frequency_eV": 4.06, "rms_fermi_velocity_1e5_m_per_s": 4.42, "resistivity_times_mean_free_path_1e-16_ohm_m2": 15.3, "lowest_plasma_frequency_eV": 2.76, "highest_plasma_frequency_eV": 4.64, "resistivity_times_mean_free_path_along_best_axis_1e-16_ohm_m2": 12.0, "resistivity_times_mean_free_path_along_worst_axis_1e-16_ohm_m2": 30.1}, "structure": {"cell": {"a": 9.693, "b": 5.596, "c": 13.331, "beta": 104.05}, "sites": [["Hf", "8f", 0.0485, 0.0818, 0.8998], ["Ta", "8f", 0.1132, 0.414, 0.0897], ["Ta", "8f", 0.2216, 0.4181, 0.4103], ["Ge", "4e", 0, 0.5594, 0.25], ["Ge", "8f", 0.1786, 0.0945, 0.2506], ["C", "4c", 0.25, 0.25, 0], ["C", "8f", 0.0835, 0.2503, 0.5]], "relaxed_in": "r²SCAN", "starting_structure": "a calculated one from the Open Quantum Materials Database"}, "ground_state": {"method": "r²SCAN", "program": "dft", "energy_above_hull_meV_per_atom": 30, "magnetic_order": "none"}, "notes_on_the_results": {"notes": ["The plasma frequency is 4.64 eV at 2° from a, 4.51 along b and 2.76 at 2° from the normal to the ab plane, with a root mean square of 4.06. On their own k-mesh, these sums have 0.47 states per eV and atom at the Fermi level.", "The resistivity times λ is 12.0 × 10⁻¹⁶ Ω m² at 2° from a, 12.6 along b and 30.1 at 2° from the normal to the ab plane, with a harmonic mean of 15.3."]}, "run_times": {"this_property": ["r²SCAN single point with band energies, 8 runs (24 atoms, 144 k-points): from 33 s (bands at 70 k-points) to 2.7 min (bands at 624 k-points) on 16 vCPUs, summing to 12 min.", "BoltzTraP2, band interpolation and Boltzmann transport, 4 runs (24 atoms, 11 bands): from 5 s (70 irreducible k-points) to 9 s (1,248 irreducible k-points) on 4 vCPUs (Intel Xeon), summing to 24 s.", "Together these used 3.2 vCPU-hours."]}}